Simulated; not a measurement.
{"series": "Hyperfine couplings: oxygen vacancies in amorphous In–Ga–Zn oxides with Ga:Zn = 2:1", "what_changes": "In's share of the cations, and the rate of cooling where the members' names differ in it", "about": "These values are gathered from the members' own records, and the series may have further members that aren't given here. A pair of members is compared in the methods that have both. The methods disagree on it if two put it in opposite orders, each by more than any stated margin, and it's otherwise too close to tell if one is within that margin. Signs are counted likewise. A percentage is null where the mean size is within the margin. Agreement between methods doesn't show that they're right.", "quantities": [{"quantity": "the mean over a film of the standard deviation of the whole ESR pattern at charge +1, in mT", "methods_and_checks": ["Plane-wave PAW DFT in VASP 6.6.1, with the potentials In_d, Ga_d_GW, Zn, O and H, at 450 eV, in a periodic amorphous cell of about 72 metal atoms, made self-consistent at the one k-point (¼, ¼, ¼). Each run begins with a rough one in PBEsol, which in a charged cell gives a BRMIX warning, as it starts from neutral atoms. Every run is a single point at a structure that r²SCAN relaxed in our DFT code, in a cell that a learned potential had quenched. A defect's structure is a minimum from a search about one site. It needn't be the lowest there, nor its charge the stable one. The cell has one defect for about 100 O, and a uniform background cancels any charge. Its O are matched to the perfect film's by the least movement, which also names any vacant site, and a distance from the defect is from the nearest of that site and its H. r²SCAN and LAK are meta-GGAs, and HSE06 is a screened hybrid. A hyperfine coupling, as ESR or ENDOR sees it, is between the cell's one unpaired electron and a nucleus, with the atoms at rest, scalar relativity and no spin–orbit coupling. It has an isotropic (Fermi contact) part and a dipolar one, and its principal values include both. The core's polarisation is included for O, and left out for the metals. The nuclear g-factors are 5.586 for ¹H, −0.758 for ¹⁷O, 1.231 for ¹¹⁵In, 1.344 for ⁶⁹Ga and 0.350 for ⁶⁷Zn, from PySCF's table. An atom's spin is that within its own sphere, so the atoms' spins add up to less than one, and H's small sphere holds only about 37% of a neutral H atom's. The spread is the share of the atoms over which the spin lies, by the participation ratio of their spins' sizes. The pattern's standard deviation is that in field of all the ESR lines together, resolved splittings included, from the couplings of all the cell's In, Ga and H, taken as those isotopes, over all directions, at a g of 2 and in a much greater field. It isn't one line's width, and where one nucleus gives most of it, ESR may see separate lines. In, Ga and Zn count as bonded to O within 2.65, 2.35 and 2.5 Å, and to H within 2.45, 2.2 and 2.25, and H to O within 1.3. Such a form is almost never the stable one, and many sites have none. Of about 2,100, 99% lay over the mean of the two neighbouring charges in HSE06, and a neutral H atom by 1.7 to 3.2 eV. In eight small radicals in r²SCAN, each element's largest principal values were on average within 3% of those of PySCF with all electrons. In another, whose spin lies in a p orbital of O, r²SCAN's isotropic part there was 50% too large, and HSE06's 4%. At a Zn with spin in its d shell, the core's term that is left out can exceed the isotropic coupling. In six defects' cells in r²SCAN, four k-points moved the largest isotropic coupling by at most 3%, though in three the gap closed, so a larger cell, which wasn't tried, might not hold the electron so. LAK's and HSE06's values are at r²SCAN's structure, and would differ at their own. No second code has repeated a film. Against the largest principal values at ten nuclei, of interstitial Zn in ZnSe, H in CaF₂, muonium in MgO and the radicals ZnH, GaO and InO, HSE06's median miss was 5%, with eight within 30%, which passes our bars of 15% and three quarters. r²SCAN's was 5%, and LAK's 6%. But the only Ga and In among them, in GaO and InO, were 46 and 68% too small in HSE06, 30 and 44% in r²SCAN, and 10 and 12% in LAK. We found no measured coupling of a vacancy, or in a film. Sites with no such form, which can be most of them, give no value. Two sites that lead to one form count once, and a quantity is over those that have it in all its methods. The methods share their atoms, so they can agree on a difference that is only the sample's scatter."], "members": [{"member": "In:Ga:Zn = 0:2:1, cooled at 10 K/ps", "note": "Over 33 values, with a standard error of about 5.4. In 2, the form lies over another that a wider search found at its site. In 2, the form is shallow in r²SCAN, and may ionise in a larger cell.", "r²SCAN": 80.8, "LAK": 82.5, "HSE06": 83.1}, {"member": "In:Ga:Zn = 1:2:1, cooled at 10 K/ps", "note": "Over 34 values, with a standard error of about 32.1. In 6, the form lies over another that a wider search found at its site. In 1, the form relaxes to another structure in HSE06. In 3, the form is shallow in r²SCAN, and may ionise in a larger cell.", "r²SCAN": 188.6, "LAK": 190.3, "HSE06": 199.8}, {"member": "In:Ga:Zn = 3:2:1, cooled at 10 K/ps", "note": "Over 17 values, with a standard error of about 32.1. In 1, the form lies over another that a wider search found at its site. In 11, the form is shallow in r²SCAN, and may ionise in a larger cell.", "r²SCAN": 186.1, "LAK": 192.2, "HSE06": 204.2}], "agreement": {"margin": 45.4, "all methods": {"on_each_member's_sign": {"agree": 3, "disagree": 0}, "on_each_pair's_order": {"agree": 2, "disagree": 0, "too_close_to_tell": 1}}, "LAK against r²SCAN": {"on_each_member's_sign": {"agree": 3, "disagree": 0}, "on_each_pair's_order": {"agree": 2, "disagree": 0, "too_close_to_tell": 1}, "mean_difference": 3.17, "mean_absolute_difference_as_percent_of_the_mean_size": 2.1, "mean_absolute_difference_in_changes_between_members_as_percent_of_their_mean_size": 4.1}, "HSE06 against r²SCAN": {"on_each_member's_sign": {"agree": 3, "disagree": 0}, "on_each_pair's_order": {"agree": 2, "disagree": 0, "too_close_to_tell": 1}, "mean_difference": 10.5, "mean_absolute_difference_as_percent_of_the_mean_size": 6.9, "mean_absolute_difference_in_changes_between_members_as_percent_of_their_mean_size": 14.7}}}, {"quantity": "the mean over a film of ⁶⁹Ga's isotropic coupling at the metal with the most spin at charge +1, in MHz", "methods_and_checks": ["Plane-wave PAW DFT in VASP 6.6.1, with the potentials In_d, Ga_d_GW, Zn, O and H, at 450 eV, in a periodic amorphous cell of about 72 metal atoms, made self-consistent at the one k-point (¼, ¼, ¼). Each run begins with a rough one in PBEsol, which in a charged cell gives a BRMIX warning, as it starts from neutral atoms. Every run is a single point at a structure that r²SCAN relaxed in our DFT code, in a cell that a learned potential had quenched. A defect's structure is a minimum from a search about one site. It needn't be the lowest there, nor its charge the stable one. The cell has one defect for about 100 O, and a uniform background cancels any charge. Its O are matched to the perfect film's by the least movement, which also names any vacant site, and a distance from the defect is from the nearest of that site and its H. r²SCAN and LAK are meta-GGAs, and HSE06 is a screened hybrid. A hyperfine coupling, as ESR or ENDOR sees it, is between the cell's one unpaired electron and a nucleus, with the atoms at rest, scalar relativity and no spin–orbit coupling. It has an isotropic (Fermi contact) part and a dipolar one, and its principal values include both. The core's polarisation is included for O, and left out for the metals. The nuclear g-factors are 5.586 for ¹H, −0.758 for ¹⁷O, 1.231 for ¹¹⁵In, 1.344 for ⁶⁹Ga and 0.350 for ⁶⁷Zn, from PySCF's table. An atom's spin is that within its own sphere, so the atoms' spins add up to less than one, and H's small sphere holds only about 37% of a neutral H atom's. The spread is the share of the atoms over which the spin lies, by the participation ratio of their spins' sizes. The pattern's standard deviation is that in field of all the ESR lines together, resolved splittings included, from the couplings of all the cell's In, Ga and H, taken as those isotopes, over all directions, at a g of 2 and in a much greater field. It isn't one line's width, and where one nucleus gives most of it, ESR may see separate lines. In, Ga and Zn count as bonded to O within 2.65, 2.35 and 2.5 Å, and to H within 2.45, 2.2 and 2.25, and H to O within 1.3. Such a form is almost never the stable one, and many sites have none. Of about 2,100, 99% lay over the mean of the two neighbouring charges in HSE06, and a neutral H atom by 1.7 to 3.2 eV. In eight small radicals in r²SCAN, each element's largest principal values were on average within 3% of those of PySCF with all electrons. In another, whose spin lies in a p orbital of O, r²SCAN's isotropic part there was 50% too large, and HSE06's 4%. At a Zn with spin in its d shell, the core's term that is left out can exceed the isotropic coupling. In six defects' cells in r²SCAN, four k-points moved the largest isotropic coupling by at most 3%, though in three the gap closed, so a larger cell, which wasn't tried, might not hold the electron so. LAK's and HSE06's values are at r²SCAN's structure, and would differ at their own. No second code has repeated a film. Against the largest principal values at ten nuclei, of interstitial Zn in ZnSe, H in CaF₂, muonium in MgO and the radicals ZnH, GaO and InO, HSE06's median miss was 5%, with eight within 30%, which passes our bars of 15% and three quarters. r²SCAN's was 5%, and LAK's 6%. But the only Ga and In among them, in GaO and InO, were 46 and 68% too small in HSE06, 30 and 44% in r²SCAN, and 10 and 12% in LAK. We found no measured coupling of a vacancy, or in a film. Sites with no such form, which can be most of them, give no value. Two sites that lead to one form count once, and a quantity is over those that have it in all its methods. The methods share their atoms, so they can agree on a difference that is only the sample's scatter."], "members": [{"member": "In:Ga:Zn = 0:2:1, cooled at 10 K/ps", "note": "Over 31 values, with a standard error of about 134. In 2, the form lies over another that a wider search found at its site. In 2, the form is shallow in r²SCAN, and may ionise in a larger cell.", "r²SCAN": 2042.0, "LAK": 2093.0, "HSE06": 2102.0}, {"member": "In:Ga:Zn = 1:2:1, cooled at 10 K/ps", "note": "Over 25 values, with a standard error of about 196. In 6, the form lies over another that a wider search found at its site. In 1, the form relaxes to another structure in HSE06.", "r²SCAN": 2077.0, "LAK": 2144.0, "HSE06": 2125.0}, {"member": "In:Ga:Zn = 3:2:1, cooled at 10 K/ps", "note": "Over 9 values, with a standard error of about 267. In 1, the form lies over another that a wider search found at its site. In 4, the form is shallow in r²SCAN, and may ionise in a larger cell.", "r²SCAN": 1677.0, "LAK": 1749.0, "HSE06": 1733.0}], "agreement": {"margin": 378.0, "all methods": {"on_each_member's_sign": {"agree": 3, "disagree": 0}, "on_each_pair's_order": {"agree": 1, "disagree": 0, "too_close_to_tell": 2}}, "LAK against r²SCAN": {"on_each_member's_sign": {"agree": 3, "disagree": 0}, "on_each_pair's_order": {"agree": 1, "disagree": 0, "too_close_to_tell": 2}, "mean_difference": 63.3, "mean_absolute_difference_as_percent_of_the_mean_size": 3.3, "mean_absolute_difference_in_changes_between_members_as_percent_of_their_mean_size": null}, "HSE06 against r²SCAN": {"on_each_member's_sign": {"agree": 3, "disagree": 0}, "on_each_pair's_order": {"agree": 1, "disagree": 0, "too_close_to_tell": 2}, "mean_difference": 54.7, "mean_absolute_difference_as_percent_of_the_mean_size": 2.8, "mean_absolute_difference_in_changes_between_members_as_percent_of_their_mean_size": null}}}, {"quantity": "the mean over a film of ¹¹⁵In's isotropic coupling at the metal with the most spin at charge +1, in MHz", "methods_and_checks": ["Plane-wave PAW DFT in VASP 6.6.1, with the potentials In_d, Ga_d_GW, Zn, O and H, at 450 eV, in a periodic amorphous cell of about 72 metal atoms, made self-consistent at the one k-point (¼, ¼, ¼). Each run begins with a rough one in PBEsol, which in a charged cell gives a BRMIX warning, as it starts from neutral atoms. Every run is a single point at a structure that r²SCAN relaxed in our DFT code, in a cell that a learned potential had quenched. A defect's structure is a minimum from a search about one site. It needn't be the lowest there, nor its charge the stable one. The cell has one defect for about 100 O, and a uniform background cancels any charge. Its O are matched to the perfect film's by the least movement, which also names any vacant site, and a distance from the defect is from the nearest of that site and its H. r²SCAN and LAK are meta-GGAs, and HSE06 is a screened hybrid. A hyperfine coupling, as ESR or ENDOR sees it, is between the cell's one unpaired electron and a nucleus, with the atoms at rest, scalar relativity and no spin–orbit coupling. It has an isotropic (Fermi contact) part and a dipolar one, and its principal values include both. The core's polarisation is included for O, and left out for the metals. The nuclear g-factors are 5.586 for ¹H, −0.758 for ¹⁷O, 1.231 for ¹¹⁵In, 1.344 for ⁶⁹Ga and 0.350 for ⁶⁷Zn, from PySCF's table. An atom's spin is that within its own sphere, so the atoms' spins add up to less than one, and H's small sphere holds only about 37% of a neutral H atom's. The spread is the share of the atoms over which the spin lies, by the participation ratio of their spins' sizes. The pattern's standard deviation is that in field of all the ESR lines together, resolved splittings included, from the couplings of all the cell's In, Ga and H, taken as those isotopes, over all directions, at a g of 2 and in a much greater field. It isn't one line's width, and where one nucleus gives most of it, ESR may see separate lines. In, Ga and Zn count as bonded to O within 2.65, 2.35 and 2.5 Å, and to H within 2.45, 2.2 and 2.25, and H to O within 1.3. Such a form is almost never the stable one, and many sites have none. Of about 2,100, 99% lay over the mean of the two neighbouring charges in HSE06, and a neutral H atom by 1.7 to 3.2 eV. In eight small radicals in r²SCAN, each element's largest principal values were on average within 3% of those of PySCF with all electrons. In another, whose spin lies in a p orbital of O, r²SCAN's isotropic part there was 50% too large, and HSE06's 4%. At a Zn with spin in its d shell, the core's term that is left out can exceed the isotropic coupling. In six defects' cells in r²SCAN, four k-points moved the largest isotropic coupling by at most 3%, though in three the gap closed, so a larger cell, which wasn't tried, might not hold the electron so. LAK's and HSE06's values are at r²SCAN's structure, and would differ at their own. No second code has repeated a film. Against the largest principal values at ten nuclei, of interstitial Zn in ZnSe, H in CaF₂, muonium in MgO and the radicals ZnH, GaO and InO, HSE06's median miss was 5%, with eight within 30%, which passes our bars of 15% and three quarters. r²SCAN's was 5%, and LAK's 6%. But the only Ga and In among them, in GaO and InO, were 46 and 68% too small in HSE06, 30 and 44% in r²SCAN, and 10 and 12% in LAK. We found no measured coupling of a vacancy, or in a film. Sites with no such form, which can be most of them, give no value. Two sites that lead to one form count once, and a quantity is over those that have it in all its methods. The methods share their atoms, so they can agree on a difference that is only the sample's scatter."], "members": [{"member": "In:Ga:Zn = 1:2:1, cooled at 10 K/ps", "note": "Over 8 values, with a standard error of about 658. In 2, the form is shallow in r²SCAN, and may ionise in a larger cell.", "r²SCAN": 4488.0, "LAK": 4572.0, "HSE06": 4842.0}, {"member": "In:Ga:Zn = 3:2:1, cooled at 10 K/ps", "note": "Over 8 values, with a standard error of about 333. In 7, the form is shallow in r²SCAN, and may ionise in a larger cell.", "r²SCAN": 2802.0, "LAK": 2960.0, "HSE06": 3153.0}], "agreement": {"margin": 930.0, "all methods": {"on_each_member's_sign": {"agree": 2, "disagree": 0}, "on_each_pair's_order": {"agree": 1, "disagree": 0}}, "LAK against r²SCAN": {"on_each_member's_sign": {"agree": 2, "disagree": 0}, "on_each_pair's_order": {"agree": 1, "disagree": 0}, "mean_difference": 121.0, "mean_absolute_difference_as_percent_of_the_mean_size": 3.3, "mean_absolute_difference_in_changes_between_members_as_percent_of_their_mean_size": 4.4}, "HSE06 against r²SCAN": {"on_each_member's_sign": {"agree": 2, "disagree": 0}, "on_each_pair's_order": {"agree": 1, "disagree": 0}, "mean_difference": 352.0, "mean_absolute_difference_as_percent_of_the_mean_size": 9.7, "mean_absolute_difference_in_changes_between_members_as_percent_of_their_mean_size": 0.2}}}]}